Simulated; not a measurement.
{"formula": "ScInGa2", "space_group": "P4/mmm", "property": "relaxed structure and formation energy", "method": {"name": "r²SCAN", "program": "dft", "known_error": "On alloys and other crystals with few anions or none in our tests, it missed measured formation enthalpies by 0.05 eV per atom and volumes by 1.5% on average. Its competing phases and elements may have used any of our builds. Put on one zero, their energies agreed within 0.13 meV per atom in nine of ten, but about one magnetic run in fifty ended in another state."}, "notes": ["A learned potential took the relaxation's first steps, and DFT finished it. No distortion of lower symmetry was looked for, except any that an order of spins or orbitals brings, so the crystal may be unstable against one.", "The hull is built from a list of measured and predicted phases of these elements, in the same method. Most of those were relaxed by a learned potential and then loosely by DFT, which in a few left the potential's cell as it was.", "In our tests the cohesive energies of 22 transition metals missed by 0.4 eV per atom on average, and a compound carries its elements' errors in proportion.", "The states at the Fermi level are averaged over about 0.1 eV.", "The formation energy is relative to hcp Sc (ferromagnetic in r²SCAN, unlike the real metal; the moments lower that metal by about 40 meV per Sc atom), tetragonal In and α-Ga.", "Our list of phases has no other structure of this formula, so none was compared."], "structure": {"cell": {"a": 4.282, "c": 4.122}, "sites": [["Sc", "1a", 0, 0, 0], ["In", "1c", 0.5, 0.5, 0], ["Ga", "2e", 0, 0.5, 0.5]], "relaxed_in": "r²SCAN", "before_relaxation": {"source": "a calculated one from the Alexandria database", "space_group": "P4/mmm", "cell": {"a": 4.334, "c": 4.141}, "sites": [["Sc", "1a", 0, 0, 0], ["In", "1c", 0.5, 0.5, 0], ["Ga", "2e", 0, 0.5, 0.5]]}}, "values": {"formation_energy_eV_per_atom": -0.437, "energy_above_hull_meV_per_atom": 38, "cohesive_energy_eV_per_atom": 3.46, "band_gap_eV": 0.0, "states_at_fermi_level_per_eV_per_atom": 0.38, "unenhanced_sommerfeld_coefficient_mJ_per_K2_per_mol_of_atoms": 0.89, "density_g_per_cm3": 6.57, "volume_Å3_per_atom": 18.89, "magnetic_order": "none", "dimensions_of_bonding": 3, "is_polar": false, "nearest_neighbours_Å": {"In–Ga": 2.97, "Sc–Ga": 2.97}, "neighbours": {"Sc": "8 Ga at 2.97 Å and 4 In at 3.03 Å [cuboctahedron]", "In": "8 Ga at 2.97 Å and 4 Sc at 3.03 Å [cuboctahedron]", "Ga": "4 Sc at 2.97 Å, 4 In at 2.97 Å and 4 Ga at 3.03 Å [cuboctahedron]"}, "lowest_mixture_of_other_formulas": [{"formula": "ScGa3", "space_group": "Pm-3m", "share_of_atoms": 0.5, "formation_energy_eV_per_atom": -0.513, "structure_is_from": "the Materials Project"}, {"formula": "ScIn4", "space_group": "Im-3m", "share_of_atoms": 0.312, "formation_energy_eV_per_atom": -0.324, "structure_is_from": "our own calculations"}, {"formula": "ScGa2", "space_group": "Imma", "share_of_atoms": 0.188, "formation_energy_eV_per_atom": -0.624, "structure_is_from": "the Materials Project"}], "energy_above_that_mixture_meV_per_atom": 38}, "notes_on_the_results": {"notes": ["No lower state came from starting with parallel or opposed spins."]}, "run_times": {"relaxation_and_ground_state": ["The learned potential PET-MAD, first guess at the structure, which DFT may not use (4 atoms): 13 s on 4 vCPUs (AMD EPYC).", "r²SCAN single point, 9 runs: from 5 s (4 atoms, 128 k-points, spin-polarised) to 12 s (8 atoms, 192 k-points, spin-polarised, light settings) on 4 vCPUs (AMD EPYC), summing to 68 s.", "r²SCAN relaxation (4 atoms, 490 k-points, 4 steps): 6 s on 4 vCPUs (AMD EPYC).", "r²SCAN relaxation (4 atoms, 2,662 k-points, 5 steps): 8 s on 16 vCPUs (AMD EPYC).", "r²SCAN single point with band energies (4 atoms, 588 k-points, bands at 270 k-points): 7 s on 4 vCPUs (AMD EPYC).", "Together these used 8.4 vCPU-minutes."]}}